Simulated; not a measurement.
{"formula": "C11H12O2S2", "space_group": "P2_1", "property": "relaxed structure and formation energy", "method": {"name": "r²SCAN+rVV10", "program": "dft", "known_error": "On molecular and organic crystals with hydrogen in our tests, none with a Hubbard U, it put 14 formation energies 0.1 eV per atom below their measured enthalpies, and made volumes 5% too small, on average. Its competing phases and elements may have used any of our builds. Put on one zero, their energies agreed within 0.13 meV per atom in nine of ten, but about one magnetic run in fifty ended in another state."}, "notes": ["The hull is built from a list of measured and predicted phases of these elements, in the same method. Most of those were relaxed by a learned potential and then loosely by DFT, which in a few left the potential's cell as it was.", "The formation energy leaves out zero-point energy, which matters with so much hydrogen.", "The cohesive energy is relative to free atoms, and not to free molecules.", "An organic compound can lie far above the hull and still keep, since its bonds change only over high barriers.", "The groups are judged by their atoms' distances, and leave out bonds to metals.", "A label such as C1 counts that element's sites, in the structure's order.", "The formation energy is relative to graphite, H₂ molecules, O₂ molecules and orthorhombic S₈.", "Our list of phases has no other structure of this formula, so none was compared.", "In a crystal of molecules, the gap in r²SCAN+rVV10 was typically 35 to 45% narrower than by G₀W₀ in our tests."], "values": {"formation_energy_eV_per_atom": -0.1, "energy_above_hull_meV_per_atom": 233, "cohesive_energy_eV_per_atom": 4.72, "band_gap_eV": 2.77, "gap_is_direct": false, "least_direct_gap_eV": 2.91, "density_g_per_cm3": 1.5, "volume_Å3_per_atom": 9.83, "magnetic_order": "none", "covalent_groups_of_non_metals_per_formula_unit": {"C11H12O2S2": 1}, "dimensions_of_bonding": 0, "is_polar": true, "nearest_neighbours_Å": {"C–H": 1.08, "C–C": 1.34, "O–S": 1.5}, "neighbours": {"C1, C2, C5, C7, C9 and C10": "1 H at 1.08 to 1.09 Å and 2 C at 1.34 to 1.45 Å (C–C–C 119 to 133°)", "C3": "3 C (1 at 1.40, 1 at 1.41 and 1 at 1.45 Å)", "C4": "1 C at 1.34 Å and 2 S at 1.78 and 1.81 Å", "C6 and C8": "2 H at 1.09 Å (109 to 111° apart), 1 C at 1.52 Å and 1 S at 1.82 Å (C–C–S 113°)", "C11": "2 H at 1.09 and 1.10 Å (106° apart) and 2 C at 1.52 Å (C–C–C 115°)", "H1, H2, H3, H4, H5, H6, H7, H8, H9, H10, H11 and H12": "1 C at 1.08 to 1.10 Å", "O1 and O2": "1 S at 1.50 Å", "S1 and S2": "1 O at 1.50 Å and 2 C at 1.78 to 1.82 Å"}, "lowest_mixture_of_other_formulas": [{"formula": "CH4", "space_group": "I-43m", "share_of_atoms": 0.37, "formation_energy_eV_per_atom": -0.258, "structure_is_from": "the Materials Project"}, {"formula": "C", "share_of_atoms": 0.333}, {"formula": "H2O", "space_group": "R-3", "share_of_atoms": 0.222, "formation_energy_eV_per_atom": -1.067, "structure_is_from": "the Materials Project"}, {"formula": "S", "share_of_atoms": 0.074}], "energy_above_that_mixture_meV_per_atom": 233}, "structure": {"cell": {"a": 8.273, "b": 6.701, "c": 9.755, "beta": 101.13}, "sites": [["C", "2a", 0.0033, 0, 0.2587], ["C", "2a", 0.0793, 0.3358, 0.3737], ["C", "2a", 0.1086, 0.132, 0.3549], ["C", "2a", 0.1459, 0.5215, 0.8226], ["C", "2a", 0.1869, 0.4448, 0.4724], ["C", "2a", 0.2365, 0.4068, 0.0883], ["C", "2a", 0.2498, 0.0452, 0.4357], ["C", "2a", 0.2803, 0.7718, 0.0257], ["C", "2a", 0.3251, 0.3557, 0.554], ["C", "2a", 0.3564, 0.155, 0.5345], ["C", "2a", 0.3417, 0.5938, 0.1172], ["H", "2a", 0.0254, 0.9102, 0.6897], ["H", "2a", 0.0534, 0.8501, 0.2531], ["H", "2a", 0.1078, 0.4362, 0.0926], ["H", "2a", 0.1611, 0.6012, 0.4875], ["H", "2a", 0.1532, 0.8113, 0.0294], ["H", "2a", 0.275, 0.8886, 0.4206], ["H", "2a", 0.2865, 0.2874, 0.16], ["H", "2a", 0.3594, 0.902, 0.0545], ["H", "2a", 0.3419, 0.6378, 0.2255], ["H", "2a", 0.4064, 0.4427, 0.6324], ["H", "2a", 0.4632, 0.0824, 0.5961], ["H", "2a", 0.4697, 0.5618, 0.1116], ["O", "2a", 0.0998, 0.1485, 0.8939], ["O", "2a", 0.4506, 0.6417, 0.838], ["S", "2a", 0.2339, 0.3023, 0.9161], ["S", "2a", 0.2841, 0.7287, 0.8421]], "relaxed_in": "r²SCAN+rVV10", "before_relaxation": {"source": "a measured one from the Crystallography Open Database", "space_group": "P2_1", "cell": {"a": 8.479, "b": 6.846, "c": 10.125, "beta": 103.61}, "sites": [["C", "2a", 0.0037, 0, 0.2568], ["C", "2a", 0.0728, 0.3338, 0.3636], ["C", "2a", 0.1052, 0.1371, 0.3513], ["C", "2a", 0.1457, 0.5144, 0.825], ["C", "2a", 0.1763, 0.4453, 0.4604], ["C", "2a", 0.2398, 0.406, 0.0831], ["C", "2a", 0.2436, 0.0584, 0.4365], ["C", "2a", 0.2857, 0.7611, 0.0212], ["C", "2a", 0.3128, 0.3597, 0.5447], ["C", "2a", 0.345, 0.1707, 0.5307], ["C", "2a", 0.3459, 0.5873, 0.1112], ["H", "2a", 0.0182, 0.8904, 0.6929], ["H", "2a", 0.0524, 0.8791, 0.2526], ["H", "2a", 0.131, 0.4396, 0.0903], ["H", "2a", 0.155, 0.5773, 0.4693], ["H", "2a", 0.1769, 0.7939, 0.0288], ["H", "2a", 0.2672, 0.9268, 0.429], ["H", "2a", 0.282, 0.3089, 0.1522], ["H", "2a", 0.3551, 0.8724, 0.0529], ["H", "2a", 0.3559, 0.6258, 0.205], ["H", "2a", 0.3816, 0.4343, 0.6107], ["H", "2a", 0.4376, 0.1154, 0.5859], ["H", "2a", 0.4535, 0.5536, 0.1011], ["O", "2a", 0.0968, 0.1541, 0.8968], ["O", "2a", 0.4442, 0.6276, 0.8439], ["S", "2a", 0.2292, 0.3009, 0.9189], ["S", "2a", 0.283, 0.716, 0.8452]]}}, "measured": ["Measured at an unlisted temperature: a = 8.479 Å, b = 6.846 Å, c = 10.125 Å and β = 103.61° (Wedel and Podlech, Organic letters, 2005; COD 1506702). The relaxed volume is 7.1% smaller. In the measured cell, the relaxed fractional coordinates put every atom but H within 0.15 Å of its measured place, and every H within 0.32 Å. A measured place of H is often rough, above all where it was found with X-rays, which hardly see H and put it too near the atom that it is bonded to."], "notes_on_the_results": {"notes": ["DFT reaches this structure both by itself and after a learned potential has taken the relaxation's first steps. No distortion of lower symmetry was looked for, except any that an order of spins or orbitals brings, so the crystal may be unstable against one.", "Its volume ends 7% smaller than in the measured structure from which it began. The calculation leaves out thermal and zero-point expansion.", "The strongest bonds, judged by their lengths, form separate C₁₁H₁₂O₂S₂ groups, and the shortest contact between those is H–H at 2.16 Å. Between atoms other than H it is C–O at 3.08 Å.", "No moments survive from a start with parallel spins.", "The band gap is indirect, from the zone-boundary point k = (0, 0.5, 0) to Γ. The least direct gap lies at a point near k = (0, 0.28, 0). Here k is in the reciprocal axes of the conventional cell."]}, "run_times": {"relaxation_and_ground_state": ["The learned potential PET-MAD, first guess at the structure, which DFT may not use (54 atoms): 23 s on 4 vCPUs (Intel Xeon).", "r²SCAN+rVV10 single point, 2 runs (54 atoms, 18 k-points, spin-polarised): 17 to 19 s each on 16 vCPUs (AMD EPYC).", "r²SCAN+rVV10 relaxation, 6 runs (54 atoms): from 10 s (18 k-points, 2 steps) to 53 s (18 k-points, 16 steps) on 16 vCPUs (AMD EPYC), summing to 2.8 min.", "r²SCAN+rVV10 single point with band energies, 4 runs (54 atoms, 18 k-points): from 14 s (bands at 10 k-points) to 33 s (bands at 66 k-points) on 16 vCPUs, summing to 90 s.", "Together these used 80 vCPU-minutes."]}}